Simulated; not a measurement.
{"formula": "Gd2Ti2O7", "space_group": "Fd-3m", "property": "phonon spectrum", "method": {"name": "harmonic phonons by finite displacements in r²SCAN", "program": "The DFT code for the forces and phonopy 4.13 for the interpolation, with our own scripts for the force constants and sums", "known_error": "In our tests of r²SCAN on magnetic insulators, mostly with a U, the highest optical frequency at Γ, without any longitudinal shift, was typically 1% from the measured one and at worst 35% (17 crystals), and the entropy, which lacks the spins' part, up to 22% too low (4)."}, "notes": ["The force constants are from frozen waves at 4 distinct wavevectors, on a superlattice that is at least 14 Å across.", "Its magnetic state has less symmetry than its space group, as has any distortion that comes with it, which can split modes, and where it makes two kinds of one named point, the softer is listed.", "The LO–TO splitting is from Born charges and ε∞ found by perturbation theory with PBEsol, on the crystal as relaxed in PBEsol, so the longitudinal modes and the highest frequency are less sure than the rest.", "The sums over the modes are given whether or not the crystal survives to each temperature, and leave out anharmonicity, thermal expansion and the spins' part.", "An instability between the calculated wavevectors could be missed, as could a weak one to a uniform strain.", "The Debye temperature is that of a Debye spectrum with the same mean frequency, and can lie far from the usual one, which rests on the sound waves.", "The dispersion's lines are in the reciprocal axes of the conventional cell, and run from Γ up to the wave that doubles the primitive cell. A point with * is interpolated, which is least sure for the lowest branches, and can make a real mode imaginary. At ζ = 0 the longitudinal modes have their shift for that direction. The moments make some equivalent directions unlike. Each line is only one of those, and its indices don't say which.", "The remaining notes are on the crystal's structure and ground state.", "In a wide-gap oxide of Ti, V, Nb, Ta, Mo or W, the gap in r²SCAN is typically 0 to 15% below the measured edge of absorption, by our tests.", "r²SCAN can choose the wrong magnetic order, or give one to a crystal that really has none."], "caution": "Some of these results are doubtful; see the notes after them.", "values": {"has_imaginary_modes": null, "highest_frequency_cm-1": 794, "optical_frequencies_at_gamma_cm-1": [10, 10, 10, 41, 41, 41, 50, 50, 50, 73, 73, 106, 106, 106, 163, 163, 163, 186, 186, 248, 248, 248, 254, 268, 268, 268, 285, 285, 285, 308, 308, 308, 322, 322, 348, 355, 355, 355, 418, 424, 424, 424, 441, 441, 441, 461, 461, 506, 522, 522, 522, 528, 528, 528, 561, 561, 561, 572, 572, 572, 768, 768, 768], "frequencies_at_zone_boundary_cm-1": {"L": [25, 32, 38, 38, 55, 55, 63, 63, 76, 76, 99, 122, 122, 166, 189, 189, 194, 194, 199, 199, 215, 218, 220, 231, 231, 269, 281, 284, 285, 285, 292, 292, 314, 314, 320, 349, 349, 359, 359, 359, 386, 386, 403, 416, 420, 420, 441, 441, 450, 461, 468, 468, 529, 558, 558, 558, 559, 563, 563, 583, 583, 591, 679, 773, 773, 786], "X": [32, 32, 43, 43, 54, 54, 67, 67, 103, 103, 119, 119, 166, 166, 189, 189, 204, 204, 221, 221, 227, 227, 238, 238, 248, 248, 267, 267, 279, 279, 311, 311, 325, 325, 349, 349, 353, 353, 353, 353, 373, 373, 411, 411, 414, 414, 416, 416, 453, 453, 464, 464, 541, 541, 550, 550, 571, 571, 579, 579, 590, 590, 733, 733, 783, 783]}, "dispersion_cm-1": {"(ζ, 0, 0)": {"ζ = 0": [0, 0, 0, 10, 10, 10, 41, 41, 41, 50, 50, 73, 73, 79, 106, 106, 139, 163, 163, 186, 186, 240, 248, 248, 254, 268, 268, 268, 285, 285, 285, 308, 308, 308, 314, 322, 322, 348, 355, 355, 418, 418, 424, 424, 441, 441, 441, 461, 461, 506, 517, 522, 522, 528, 528, 528, 561, 561, 561, 572, 572, 572, 679, 768, 768, 768], "ζ = 1/2*": [23, 23, 33, 36, 36, 58, 58, 68, 82, 89, 115, 115, 142, 151, 156, 156, 167, 181, 181, 192, 199, 223, 223, 230, 234, 258, 258, 280, 288, 289, 307, 307, 314, 316, 327, 327, 337, 337, 343, 353, 408, 416, 422, 427, 427, 427, 433, 433, 464, 474, 478, 478, 533, 547, 547, 554, 560, 567, 567, 576, 576, 585, 693, 763, 775, 775], "ζ = 1": [32, 32, 43, 43, 54, 54, 67, 67, 103, 103, 119, 119, 166, 166, 189, 189, 204, 204, 221, 221, 227, 227, 238, 238, 248, 248, 267, 267, 279, 279, 311, 311, 325, 325, 349, 349, 353, 353, 353, 353, 373, 373, 411, 411, 414, 414, 416, 416, 453, 453, 464, 464, 541, 541, 550, 550, 571, 571, 579, 579, 590, 590, 733, 733, 783, 783]}, "(ζ, ζ, 0)": {"ζ = 0": [0, 0, 0, 10, 10, 10, 41, 41, 41, 50, 50, 73, 73, 79, 106, 106, 139, 163, 163, 186, 186, 240, 248, 248, 254, 268, 268, 268, 285, 285, 285, 308, 308, 308, 314, 322, 322, 348, 355, 355, 418, 418, 424, 424, 441, 441, 441, 461, 461, 506, 517, 522, 522, 528, 528, 528, 561, 561, 561, 572, 572, 572, 679, 768, 768, 768], "ζ = 1/2*": [29, 41, 43, 56, 57, 58, 65, 69, 87, 120, 121, 148, 149, 156, 168, 177, 182, 192, 195, 205, 206, 220, 237, 238, 242, 247, 260, 271, 276, 285, 303, 306, 307, 321, 329, 334, 344, 353, 357, 363, 374, 389, 407, 419, 420, 432, 442, 446, 454, 461, 462, 465, 530, 550, 557, 557, 562, 565, 566, 583, 584, 588, 690, 759, 774, 790], "ζ = 1": [32, 32, 43, 43, 54, 54, 67, 67, 103, 103, 119, 119, 166, 166, 189, 189, 204, 204, 221, 221, 227, 227, 238, 238, 248, 248, 267, 267, 279, 279, 311, 311, 325, 325, 349, 349, 353, 353, 353, 353, 373, 373, 411, 411, 414, 414, 416, 416, 453, 453, 464, 464, 541, 541, 550, 550, 571, 571, 579, 579, 590, 590, 733, 733, 783, 783]}, "(ζ, ζ, ζ)": {"ζ = 0": [0, 0, 0, 10, 10, 10, 41, 41, 41, 50, 50, 73, 73, 79, 106, 106, 139, 163, 163, 186, 186, 240, 248, 248, 254, 268, 268, 268, 285, 285, 285, 308, 308, 308, 314, 322, 322, 348, 355, 355, 418, 418, 424, 424, 441, 441, 441, 461, 461, 506, 517, 522, 522, 528, 528, 528, 561, 561, 561, 572, 572, 572, 679, 768, 768, 768], "ζ = 1/4*": [15, 34, 34, 39, 43, 43, 56, 56, 74, 74, 77, 117, 117, 130, 155, 155, 164, 179, 179, 191, 191, 219, 219, 237, 238, 253, 274, 274, 291, 291, 291, 309, 312, 312, 313, 338, 338, 347, 347, 353, 410, 418, 418, 421, 427, 427, 444, 452, 452, 475, 489, 489, 529, 546, 548, 548, 560, 563, 563, 578, 578, 580, 680, 771, 771, 777], "ζ = 1/2": [25, 32, 38, 38, 55, 55, 63, 63, 76, 76, 99, 122, 122, 166, 189, 189, 194, 194, 199, 199, 215, 218, 220, 231, 231, 269, 281, 284, 285, 285, 292, 292, 314, 314, 320, 349, 349, 359, 359, 359, 386, 386, 403, 416, 420, 420, 441, 441, 450, 461, 468, 468, 529, 558, 558, 558, 559, 563, 563, 583, 583, 591, 679, 773, 773, 786]}}, "density_of_states": {"bin_width_cm-1": 40, "percent_of_modes": [3, 10, 4, 4, 8, 8, 7, 8, 8, 4, 8, 7, 1, 6, 9, 0, 0, 1, 1, 4]}, "mean_frequency_cm-1": 332, "mean_frequency_by_element_cm-1": {"Gd": 112, "Ti": 270, "O": 413}, "debye_temperature_of_the_mean_frequency_K": 637, "widest_gap_cm-1": 85, "branch_groups": [{"branches": 62, "range_cm-1": [0, 594], "kinetic_energy_percent": {"O": 62, "Gd": 19, "Ti": 19}}, {"branches": 4, "range_cm-1": [679, 794], "kinetic_energy_percent": {"O": 93}}], "zero_point_energy_meV_per_atom": 61.8, "vibrational_free_energy_meV_per_atom": {"50 K": 61, "100 K": 59, "200 K": 47, "298 K": 28, "600 K": -68, "1000 K": -251}, "vibrational_entropy_J_per_K_mol_atoms": {"50 K": 2.7, "100 K": 6.8, "200 K": 15.2, "298 K": 22.3, "600 K": 37.5, "1000 K": 49.7}, "isochoric_heat_capacity_J_per_K_mol_atoms": {"50 K": 3.9, "100 K": 8.5, "200 K": 15.8, "298 K": 19.6, "600 K": 23.3, "1000 K": 24.3}, "isochoric_specific_heat_at_298_K_J_per_g_K": 0.413, "mean_on_site_force_constant_N_per_m": {"Gd": 198, "Ti": 274, "O": 187}, "rms_displacement_along_one_axis_at_298_K_Å": null, "rms_displacement_along_one_axis_at_0_K_Å": null}, "structure": {"origin_choice": 2, "cell": {"a": 10.178}, "sites": [["Gd", "16c", 0, 0, 0], ["Ti", "16d", 0.5, 0.5, 0.5], ["O", "8a", 0.125, 0.125, 0.125], ["O", "48f", 0.4225, 0.125, 0.125]], "relaxed_in": "r²SCAN", "starting_structure": "a calculated one from the Materials Project"}, "ground_state": {"method": "r²SCAN", "program": "dft", "energy_above_hull_meV_per_atom": 0, "magnetic_order": "antiferromagnetic"}, "notes_on_the_results": {"notes": ["The optical frequencies at Γ are without the shift of the longitudinal modes, which takes none above the highest.", "The zone's boundary is listed only where a wave doubles the cell. The softest mode there has 100% of its kinetic energy on Gd, and moves the atoms mostly across the wavevector. Gd moves furthest.", "A mode at Γ or on the zone's boundary is too soft, beside the calculation's noise, to be sure of its frequency or that it's real, so the displacements are unsettled and may be far off, and the sums at 50 to 200 K are less sure than the rest.", "The forces are those of its calculated antiferromagnetic order at 0 K.", "The remaining notes are on the crystal's structure and ground state.", "Learned potentials relaxed some other structures of this formula and put them higher, and DFT didn't calculate them, so one may still be lower."]}, "run_times": {"this_property": ["r²SCAN single point (22 atoms, 4×4×4 k-mesh, spin-polarised): 38 s on 4 vCPUs (AMD EPYC).", "r²SCAN single point, 49 runs (spin-polarised): from 38 s (22 atoms, 4×4×4 k-mesh) to 5.5 min (44 atoms, 32 k-points) on 16 vCPUs, summing to 1.9 h.", "PBEsol single point, 2 runs (22 atoms, spin-polarised): 35 s (4×4×4 k-mesh) and 91 s (144 k-points) on 4 vCPUs (AMD EPYC).", "PBEsol relaxation (22 atoms, 4×4×4 k-mesh, spin-polarised, 5 steps): 54 s on 16 vCPUs (AMD EPYC).", "PBEsol single point with band energies, 2 runs (22 atoms, 144 k-points, spin-polarised): 18 s (bands at 8 k-points) and 43 s (bands at 54 k-points) on 16 vCPUs (AMD EPYC).", "PBEsol DFPT permittivity and Born charges with their ground state (22 atoms, 75 k-points, 144-point k-mesh for the field's response in a reduced basis, spin-polarised): 6.6 min on 16 vCPUs (AMD EPYC).", "phonopy, phonon spectrum and thermal properties from given force constants (22 atoms): 5 s on 4 vCPUs (AMD EPYC).", "phonopy, phonon density of states from given force constants (22 atoms): 4 s on 4 vCPUs (AMD EPYC).", "phonopy, phonon dispersion from given force constants (22 atoms): 2 s on 4 vCPUs (AMD EPYC).", "Together these used 34 vCPU-hours."]}}